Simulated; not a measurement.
{"series": "Mn adatoms at steps of Rh", "what_changes": "the step", "about": "These values are gathered from the members' own records, and the series may have further members that aren't given here. A pair of members is compared in the methods that have both. The methods disagree on it if two put it in opposite orders, each by more than any stated margin, and it's otherwise too close to tell if one is within that margin. Signs are counted likewise. A percentage is null where the mean size is within the margin. Agreement between methods doesn't show that they're right.", "quantities": [{"quantity": "barrier for hopping along the step's foot, in eV", "methods_and_checks": ["Plane-wave PAW in the DFT code. Sites and paths were searched on a learned potential that was corrected to each member's first method, and were converged in every semilocal one, while any hybrid's values are single points. The steps lie only four to six rows apart, and wider terraces weren't tried. That, the slab's thinness and its k-mesh can each move a small value by a large part of itself. A barrier for hopping is the highest saddle on the lowest route that was found from the adatom's lowest site to a copy of it, less that site's energy. Against 5 measured barriers along steps, r²SCAN+rVV10's median error is 35% (0.27 eV), and against 10 measured Ehrlich–Schwoebel barriers it is 0.15 eV (120% of their mean size), with 0.68 eV the worst. PBEsol's are 39% and 136%, and RPBE's 30% and 98%. Always guessing the median measured value would err by 18% and 0.05 eV (44%), so both miss our marks. It was noticed afterwards that one measured descent probably counts from a trap at the step's brink. Counted so, r²SCAN+rVV10's median error falls to 0.10 eV (85%), which still misses. Real steps have kinks, at which descent can be easier."], "members": [{"member": "a B step (with a triangular microfacet) of Rh(111)", "note": "Its own record lists a doubt.", "PBEsol": 0.382, "r²SCAN+rVV10": 0.339, "RPBE": 0.317}, {"member": "a close-packed step of Rh(100)", "note": "Its own record lists a doubt.", "PBEsol": 0.535, "r²SCAN+rVV10": 0.466, "RPBE": 0.443}, {"member": "an A step (with a square microfacet) of Rh(111)", "note": "Its own record lists a doubt.", "PBEsol": 0.48, "r²SCAN+rVV10": 0.414, "RPBE": 0.405}], "agreement": {"margin": 0.02, "all methods": {"on_each_member's_sign": {"agree": 3, "disagree": 0}, "on_each_pair's_order": {"agree": 3, "disagree": 0}}, "r²SCAN+rVV10 against PBEsol": {"on_each_member's_sign": {"agree": 3, "disagree": 0}, "on_each_pair's_order": {"agree": 3, "disagree": 0}, "mean_difference": -0.0593, "mean_absolute_difference_as_percent_of_the_mean_size": 12.7, "mean_absolute_difference_in_changes_between_members_as_percent_of_their_mean_size": 17.0}, "RPBE against PBEsol": {"on_each_member's_sign": {"agree": 3, "disagree": 0}, "on_each_pair's_order": {"agree": 3, "disagree": 0}, "mean_difference": -0.0773, "mean_absolute_difference_as_percent_of_the_mean_size": 16.6, "mean_absolute_difference_in_changes_between_members_as_percent_of_their_mean_size": 17.6}}}, {"quantity": "Ehrlich–Schwoebel barrier, by a hop, in eV", "methods_and_checks": ["Plane-wave PAW in the DFT code. Sites and paths were searched on a learned potential that was corrected to each member's first method, and were converged in every semilocal one, while any hybrid's values are single points. The steps lie only four to six rows apart, and wider terraces weren't tried. That, the slab's thinness and its k-mesh can each move a small value by a large part of itself. An Ehrlich–Schwoebel barrier is the descent's saddle less that of the terrace's hop. Against 5 measured barriers along steps, r²SCAN+rVV10's median error is 35% (0.27 eV), and against 10 measured Ehrlich–Schwoebel barriers it is 0.15 eV (120% of their mean size), with 0.68 eV the worst. PBEsol's are 39% and 136%, and RPBE's 30% and 98%. Always guessing the median measured value would err by 18% and 0.05 eV (44%), so both miss our marks. It was noticed afterwards that one measured descent probably counts from a trap at the step's brink. Counted so, r²SCAN+rVV10's median error falls to 0.10 eV (85%), which still misses. Real steps have kinks, at which descent can be easier."], "members": [{"member": "a B step (with a triangular microfacet) of Rh(111)", "note": "Its own record lists a doubt.", "PBEsol": 0.573, "r²SCAN+rVV10": 0.607, "RPBE": 0.493}, {"member": "a close-packed step of Rh(100)", "note": "Its own record lists a doubt.", "PBEsol": 0.479, "r²SCAN+rVV10": 0.507, "RPBE": 0.396}, {"member": "an A step (with a square microfacet) of Rh(111)", "note": "Its own record lists a doubt.", "PBEsol": 0.514, "r²SCAN+rVV10": 0.509, "RPBE": 0.423}], "agreement": {"margin": 0.02, "all methods": {"on_each_member's_sign": {"agree": 3, "disagree": 0}, "on_each_pair's_order": {"agree": 2, "disagree": 0, "too_close_to_tell": 1}}, "r²SCAN+rVV10 against PBEsol": {"on_each_member's_sign": {"agree": 3, "disagree": 0}, "on_each_pair's_order": {"agree": 2, "disagree": 0, "too_close_to_tell": 1}, "mean_difference": 0.019, "mean_absolute_difference_as_percent_of_the_mean_size": 4.3, "mean_absolute_difference_in_changes_between_members_as_percent_of_their_mean_size": 41.5}, "RPBE against PBEsol": {"on_each_member's_sign": {"agree": 3, "disagree": 0}, "on_each_pair's_order": {"agree": 3, "disagree": 0}, "mean_difference": -0.0847, "mean_absolute_difference_as_percent_of_the_mean_size": 16.2, "mean_absolute_difference_in_changes_between_members_as_percent_of_their_mean_size": 11.7}}}, {"quantity": "Ehrlich–Schwoebel barrier, by exchange, in eV", "methods_and_checks": ["Plane-wave PAW in the DFT code. Sites and paths were searched on a learned potential that was corrected to each member's first method, and were converged in every semilocal one, while any hybrid's values are single points. The steps lie only four to six rows apart, and wider terraces weren't tried. That, the slab's thinness and its k-mesh can each move a small value by a large part of itself. An Ehrlich–Schwoebel barrier is the descent's saddle less that of the terrace's hop. Against 5 measured barriers along steps, r²SCAN+rVV10's median error is 35% (0.27 eV), and against 10 measured Ehrlich–Schwoebel barriers it is 0.15 eV (120% of their mean size), with 0.68 eV the worst. PBEsol's are 39% and 136%, and RPBE's 30% and 98%. Always guessing the median measured value would err by 18% and 0.05 eV (44%), so both miss our marks. It was noticed afterwards that one measured descent probably counts from a trap at the step's brink. Counted so, r²SCAN+rVV10's median error falls to 0.10 eV (85%), which still misses. Real steps have kinks, at which descent can be easier."], "members": [{"member": "a B step (with a triangular microfacet) of Rh(111)", "note": "Its own record lists a doubt.", "PBEsol": 0.457, "r²SCAN+rVV10": 0.52, "RPBE": 0.443}, {"member": "a close-packed step of Rh(100)", "note": "Its own record lists a doubt.", "PBEsol": 0.51, "r²SCAN+rVV10": 0.696, "RPBE": 0.509}, {"member": "an A step (with a square microfacet) of Rh(111)", "note": "Its own record lists a doubt.", "PBEsol": 0.63, "r²SCAN+rVV10": 0.751, "RPBE": 0.588}], "agreement": {"margin": 0.02, "all methods": {"on_each_member's_sign": {"agree": 3, "disagree": 0}, "on_each_pair's_order": {"agree": 3, "disagree": 0}}, "r²SCAN+rVV10 against PBEsol": {"on_each_member's_sign": {"agree": 3, "disagree": 0}, "on_each_pair's_order": {"agree": 3, "disagree": 0}, "mean_difference": 0.123, "mean_absolute_difference_as_percent_of_the_mean_size": 23.2, "mean_absolute_difference_in_changes_between_members_as_percent_of_their_mean_size": 71.1}, "RPBE against PBEsol": {"on_each_member's_sign": {"agree": 3, "disagree": 0}, "on_each_pair's_order": {"agree": 3, "disagree": 0}, "mean_difference": -0.019, "mean_absolute_difference_as_percent_of_the_mean_size": 3.6, "mean_absolute_difference_in_changes_between_members_as_percent_of_their_mean_size": 23.7}}}, {"quantity": "energy at the step's foot, from the terrace, in eV", "methods_and_checks": ["Plane-wave PAW in the DFT code. Sites and paths were searched on a learned potential that was corrected to each member's first method, and were converged in every semilocal one, while any hybrid's values are single points. The steps lie only four to six rows apart, and wider terraces weren't tried. That, the slab's thinness and its k-mesh can each move a small value by a large part of itself. It is negative where the step's foot binds the adatom more strongly than the terrace does. It wasn't checked against measurements."], "members": [{"member": "a B step (with a triangular microfacet) of Rh(111)", "note": "Its own record lists a doubt.", "PBEsol": -0.779, "r²SCAN+rVV10": -0.721, "RPBE": -0.621}, {"member": "a close-packed step of Rh(100)", "note": "Its own record lists a doubt.", "PBEsol": -0.444, "r²SCAN+rVV10": -0.423, "RPBE": -0.36}, {"member": "an A step (with a square microfacet) of Rh(111)", "note": "Its own record lists a doubt.", "PBEsol": -0.99, "r²SCAN+rVV10": -0.951, "RPBE": -0.823}], "agreement": {"margin": 0.02, "all methods": {"on_each_member's_sign": {"agree": 3, "disagree": 0}, "on_each_pair's_order": {"agree": 3, "disagree": 0}}, "r²SCAN+rVV10 against PBEsol": {"on_each_member's_sign": {"agree": 3, "disagree": 0}, "on_each_pair's_order": {"agree": 3, "disagree": 0}, "mean_difference": 0.0393, "mean_absolute_difference_as_percent_of_the_mean_size": 5.3, "mean_absolute_difference_in_changes_between_members_as_percent_of_their_mean_size": 6.8}, "RPBE against PBEsol": {"on_each_member's_sign": {"agree": 3, "disagree": 0}, "on_each_pair's_order": {"agree": 3, "disagree": 0}, "mean_difference": 0.136, "mean_absolute_difference_as_percent_of_the_mean_size": 18.5, "mean_absolute_difference_in_changes_between_members_as_percent_of_their_mean_size": 15.2}}}, {"quantity": "adsorption energy at the step's foot, in eV", "methods_and_checks": ["Plane-wave PAW in the DFT code. Sites and paths were searched on a learned potential that was corrected to each member's first method, and were converged in every semilocal one, while any hybrid's values are single points. The steps lie only four to six rows apart, and wider terraces weren't tried. That, the slab's thinness and its k-mesh can each move a small value by a large part of itself. An adsorption energy is from the clean slab and the free atom, and is negative where the atom binds. Against 26 measured adsorption energies of metal atoms, nearly all on metals, r²SCAN+rVV10's median error is 26% (0.53 eV; always guessing the measured median gives 15%), and it binds too strongly in 21. That misses our mark of 10%."], "members": [{"member": "a B step (with a triangular microfacet) of Rh(111)", "note": "Its own record lists a doubt.", "PBEsol": -4.738, "r²SCAN+rVV10": -4.44, "RPBE": -3.666}, {"member": "a close-packed step of Rh(100)", "note": "Its own record lists a doubt.", "PBEsol": -4.966, "r²SCAN+rVV10": -4.656, "RPBE": -3.884}, {"member": "an A step (with a square microfacet) of Rh(111)", "note": "Its own record lists a doubt.", "PBEsol": -4.963, "r²SCAN+rVV10": -4.685, "RPBE": -3.879}], "agreement": {"margin": 0.02, "all methods": {"on_each_member's_sign": {"agree": 3, "disagree": 0}, "on_each_pair's_order": {"agree": 2, "disagree": 0, "too_close_to_tell": 1}}, "r²SCAN+rVV10 against PBEsol": {"on_each_member's_sign": {"agree": 3, "disagree": 0}, "on_each_pair's_order": {"agree": 2, "disagree": 0, "too_close_to_tell": 1}, "mean_difference": 0.295, "mean_absolute_difference_as_percent_of_the_mean_size": 6.0, "mean_absolute_difference_in_changes_between_members_as_percent_of_their_mean_size": 14.0}, "RPBE against PBEsol": {"on_each_member's_sign": {"agree": 3, "disagree": 0}, "on_each_pair's_order": {"agree": 2, "disagree": 0, "too_close_to_tell": 1}, "mean_difference": 1.08, "mean_absolute_difference_as_percent_of_the_mean_size": 22.1, "mean_absolute_difference_in_changes_between_members_as_percent_of_their_mean_size": 5.3}}}]}